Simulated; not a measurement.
{"formula": "Hg2MoO4", "space_group": "C2/c", "property": "lattice thermal conductivity", "of": {"temperature_K": 600}, "method": {"name": "the phonons' Boltzmann equation with three-phonon, four-phonon and isotope scattering, and wave-like tunnelling between branches, on forces from r²SCAN+rVV10", "program": "The DFT code, phono3py 4.13 and FourPhonon 1.3, with our own scripts for the force constants", "known_error": "In our test of r²SCAN near 300 K on 7 crystals with such strongly damped phonons, it was typically a factor of 1.4 from the measured value, and mostly too low."}, "notes": ["The crystal is taken as perfectly ordered, and any mixing of its elements on one kind of site, as in a solid solution, would usually lower the conductivity, and greatly if their masses differ widely.", "The conductivity is a mean over directions, for the perfect lattice as it is at 0 K, whether or not that survives to this temperature.", "The force constants were fitted to the forces in 100 randomly displaced supercells, with Born charges found by perturbation theory with r²SCAN.", "The strongest bonds set the cubic forces' share, which says little of a loosely held atom.", "The carriers' medians are weighted by the heat that each mode carries, and that of the free path needn't be the product of the other two. These medians follow whichever modes still carry the heat, so more scattering can raise them.", "The carriers' speed along a direction is only its part that way, and the figures that name no direction are of the mean.", "Branches are counted from the lowest at each wavevector.", "The phonons' mesh has 550 wavevectors, and a listed mode's share of the heat is that of all its equivalent wavevectors together. The modes nearest Γ also stand for the longer waves that the mesh misses, so their shares, and those of the lowest frequencies, depend on the mesh. The four-phonon rates are sampled at random, so the lifetime and share of a mode that is scattered mostly that way can be far off.", "Tunnelling between branches is in the conductivity, and is left out of the shares of the heat and of the medians.", "Wavevectors q are in the reciprocal axes of the conventional cell. After ≡ comes the shortest equivalent one.", "The values leave out spin–orbit coupling.", "The remaining notes are on the crystal's structure and ground state.", "The gap in r²SCAN+rVV10 is typically 20 to 30% too narrow, by our tests."], "caution": "Some of these results are doubtful; see the notes after them.", "structure": {"cell": {"a": 8.694, "b": 11.555, "c": 4.885, "beta": 114.48}, "sites": [["Hg", "8f", 0.1403, 0.1075, 0.4822], ["Mo", "4e", 0, 0.6016, 0.25], ["O", "8f", 0.1345, 0.451, 0.1444], ["O", "8f", 0.1433, 0.305, 0.6983]], "relaxed_in": "r²SCAN+rVV10", "starting_structure": "a calculated one from the Materials Project"}, "values": {"conductivity_W_per_m_K": 1.2, "conductivity_by_axis_W_per_m_K": {"a": 1.2, "b": 0.62, "c": 1.3}, "principal_conductivities_W_per_m_K": [0.62, 0.96, 2.0], "isotopically_pure_conductivity_W_per_m_K": 1.2, "conductivity_in_100_nm_grains_W_per_m_K": 1.0, "conductivity_by_axis_within_one_100_nm_grain_W_per_m_K": {"a": 1.0, "b": 0.56, "c": 1.2}, "frequency_below_which_heat_is_carried_in_100_nm_grains_cm-1": {"50%": 38, "90%": 595}, "percent_of_heat_by_the_lowest_three_branches_in_100_nm_grains": 57, "lattice_thermal_diffusivity_mm2_per_s": 0.49, "isochoric_heat_capacity_MJ_per_m3_K": 2.42, "heat_carriers": {"median_free_path_nm": 8.6, "median_speed_km_per_s": 1.8, "median_lifetime_ps": 5.7, "percent_of_heat_capacity_that_carries_half_the_heat": 0.97}, "heat_carriers_along_the_best_direction": {"median_speed_km_per_s": 2.0, "median_lifetime_ps": 5.8, "percent_of_heat_capacity_that_carries_half_the_heat": 0.51}, "heat_carriers_along_the_worst_direction": {"median_speed_km_per_s": 0.91, "median_lifetime_ps": 6.2, "percent_of_heat_capacity_that_carries_half_the_heat": 0.33}, "frequency_below_which_heat_is_carried_cm-1": {"50%": 33, "90%": 326}, "percent_of_heat_by_frequency_cm-1": {"0 to 100": 81, "100 to 200": 6, "200 to 300": 2, "300 to 400": 2, "400 to 500": 1, "500 to 600": 0, "600 to 700": 5, "over 700": 4}, "percent_of_heat_by_branch": {"1": 17, "2": 26, "3": 21, "4": 2, "5": 1, "6": 1, "7 to 42": 33}, "modes_that_carry_the_most_heat": [{"branch": 3, "at": "q = (0, 0, 1/11)", "equivalent_wavevectors": 2, "frequency_cm-1": 33, "speed_km_per_s": 5.0, "lifetime_ps": 14, "percent_of_heat": 4.6}, {"branch": 2, "at": "q = (1/5, 0, −1/11)", "equivalent_wavevectors": 2, "frequency_cm-1": 15, "speed_km_per_s": 2.7, "lifetime_ps": 39, "percent_of_heat": 4.3}, {"branch": 2, "at": "q = (1/5, 1/5, −1/11)", "equivalent_wavevectors": 4, "frequency_cm-1": 16, "speed_km_per_s": 2.5, "lifetime_ps": 23, "percent_of_heat": 3.7}, {"branch": 3, "at": "q = (0, 1/5, 1/11)", "equivalent_wavevectors": 4, "frequency_cm-1": 34, "speed_km_per_s": 4.4, "lifetime_ps": 8.0, "percent_of_heat": 3.5}, {"branch": 3, "at": "q = (1/5, 1/5, 0)", "equivalent_wavevectors": 4, "frequency_cm-1": 40, "speed_km_per_s": 3.7, "lifetime_ps": 5.8, "percent_of_heat": 2.0}, {"branch": 3, "at": "q = (0, 1/5, 0)", "equivalent_wavevectors": 2, "frequency_cm-1": 16, "speed_km_per_s": 2.7, "lifetime_ps": 22, "percent_of_heat": 1.8}, {"branch": 2, "at": "q = (0, 0, 1/11)", "equivalent_wavevectors": 2, "frequency_cm-1": 14, "speed_km_per_s": 2.0, "lifetime_ps": 32, "percent_of_heat": 1.8}, {"branch": 3, "at": "q = (1/5, 0, 0)", "equivalent_wavevectors": 2, "frequency_cm-1": 39, "speed_km_per_s": 4.1, "lifetime_ps": 6.2, "percent_of_heat": 1.6}], "heat_capacity_weighted_anharmonic_linewidth_percent_of_frequency": 7.4, "cubic_forces_at_classical_thermal_displacements_percent_of_harmonic": 22, "four_phonon_percent_of_heat_carrying_phonons_scattering": 29, "tunnelling_percent_of_conductivity": 25}, "ground_state": {"method": "r²SCAN+rVV10", "program": "dft", "energy_above_hull_meV_per_atom": 0, "magnetic_order": "none"}, "notes_on_the_results": {"notes": ["The direction of the lowest principal value lies along b.", "The conductivity would be 34% higher without four-phonon scattering, and 1% lower in the relaxation-time approximation.", "Our own correction for the longest sound waves, which phono3py's mesh samples poorly, gives 11% of the conductivity.", "The grains' walls are taken to scatter every phonon. The conductivity in grains includes 0.30 W/(m K) of tunnelling, which was calculated again with the walls' scattering added to the modes' widths. The values by axis within one grain include tunnelling.", "Tunnelling isn't calculated again for the mean values without four-phonon scattering and with one isotope of each element, but is held at 0.30 W/(m K).", "By the fitted force constants, the lowest optical mode at Γ is 47 cm⁻¹, moving the atoms mostly along b, with 92% of its kinetic energy on Hg; and the lowest mode of the waves that double the cell, at the zone-boundary point q = (1, 0, 0) ≡ (0, 1, 0), is 18 cm⁻¹, moving the atoms mostly along a, with 73% of its kinetic energy on Hg, 16% on Mo and 11% on O. Under 40 cm⁻¹ the fit can be off by tens of cm⁻¹, and can hide a weak instability. A mode can be low because its atoms are heavy, so these shares needn't show which atom is held most loosely.", "At 600 K its phonons are strongly damped. Heat then also shifts their frequencies, which is left out, and can change the value by a third or more.", "A separate calculation of its harmonic spectrum, by frozen waves, found no imaginary mode at its own wavevectors."]}, "run_times": {"this_property": ["Drawing of randomly displaced supercells: 2 s on 4 vCPUs (AMD EPYC).", "r²SCAN+rVV10 single point, 104 runs: from 6 s (42 atoms, 8 k-points) to 33 s (70 atoms, 18 k-points) on 16 vCPUs, summing to 27 min.", "r²SCAN DFPT permittivity and Born charges with their ground state (14 atoms, 72 k-points, further k-points of its own for the field's response): 43 s on 16 vCPUs (AMD EPYC).", "phono3py and FourPhonon, phonon Boltzmann transport with three-phonon scattering and randomly sampled four-phonon processes, after a fit of force constants to given forces (14 atoms, 550 three-phonon q-points): 5.0 min on 16 vCPUs (AMD EPYC).", "Together these used 8.8 vCPU-hours."]}}